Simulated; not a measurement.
{"property": "energy of a planar fault", "host": "AlSb", "host_structure": "zinc-blende", "fault": "intrinsic stacking fault on (1 1 1)", "condition": "+2% of biaxial strain", "series": ["The intrinsic stacking fault on (1 1 1) in zinc-blende AlSb, by biaxial strain"], "definition": "The energy is the excess over the perfect crystal, for each unit of the fault's area. The strain lies in the fault's plane, and the crystal is free along the normal.", "method": "r²SCAN, with plane waves and PAW, in a periodic cell of 28 atoms with no vacuum, and one fault in its 49 Å. The stacking defines the structure, so none was searched for. The atoms and the cell relaxed along the normal, keeping the threefold symmetry. The plane waves faded out smoothly about a cutoff of 300 eV, with Gaussian smearing of 0.01 eV, and energies are taken to zero width. It was relaxed on 6×6×1 k-points, and its energy is on 10×10×1. The DFT code's search for lower electronic states ran on each final structure, and included magnetic ones. HSE06, PBEsol and LDA repeated it as single points on r²SCAN's structures, at 300, 300 and 300 eV. The structures were scaled by 0.997 for PBEsol and 0.989 for LDA, which brings the pure host to that functional's own volume. HSE06 took the coarser mesh, and its energies add r²SCAN's change from that to the finer one. TASK gave band edges alone. There is no spin–orbit coupling, and no vibration or temperature. Neighbours are listed out to 3.26 Å, or to 1.22 times the nearest one's distance if that is more.", "known_errors": "Against measured intrinsic, I2 and single Shockley faults in 20 semiconductors, the median error was 10% (6 mJ/m²) in r²SCAN, 11% in HSE06, 18% in PBEsol and 29% in LDA. r²SCAN missed by a factor of 1.7 to 4.6 in ZnO, where it was low, and in GaN, InN, BeO, ZnS and ZnSe, where it was high. Other stackings' energies weren't checked. Cells half as long again moved 14 faults' energies by 1.2 mJ/m² (0.5%) on average, and at most by 9 (2.5%). The effect of strain or of carriers hasn't been checked against measurements.", "fault_energy_mJ_per_m2": {"r2SCAN": 40.6, "HSE06": 37.1, "PBEsol": 32.5, "LDA": 34.7}, "agreement": "The methods agree on the sign. They span 8.1, or 22% of their mean size.", "band_edges": {"about": "These are one-electron levels of the repeated cell, with no exciton. Each shift is from the perfect crystal's edge, aligned by the atoms' potentials midway between faults, and a narrowing over the gap means that the bands overlap. r²SCAN looked for the edges at the crystal's valleys and along lines of the plane's zone, and the other functionals took its best k-points, which are in the cell's first two reciprocal vectors. A share is a level's within 4 Å of a fault's middle, where 21% of the atoms lie. A level that the fault binds weakly or repels depends on the faults' spacing, and on the field that their steps of potential leave between them. A shift away from the gap comes from the repetition, and a lone fault has none. Against 12 measured falls of an exciton's energy at stacking faults, HSE06's narrowing had a median error of 23% (0.03 eV). It was within 15% for six of seven faults in 4H-SiC and 78% too large for the (4,1) fault, and 31 to 52% too small in GaN, ZnO and GaAs. Other boundaries' levels weren't checked. Cells half as long again moved five narrowings by 0.02 eV (14%) on average, and more than doubled 3C-SiC's, which is polar.", "HSE06": {"perfect_gap_eV": 1.442, "narrowing_eV": 0.118, "last_filled_level": {"shift_eV": -0.005, "share_near_a_fault": 0.21, "k_in_the_plane": [0.0, 0.0]}, "first_empty_level": {"shift_eV": -0.123, "share_near_a_fault": 0.85, "k_in_the_plane": [0.0, 0.0]}}, "r2SCAN": {"perfect_gap_eV": 1.205, "narrowing_eV": 0.108, "last_filled_level": {"shift_eV": -0.005, "share_near_a_fault": 0.21, "k_in_the_plane": [0.0, 0.0]}, "first_empty_level": {"shift_eV": -0.112, "share_near_a_fault": 0.85, "k_in_the_plane": [0.0, 0.0]}}, "TASK": {"perfect_gap_eV": 1.966, "narrowing_eV": 0.127, "last_filled_level": {"shift_eV": -0.005, "share_near_a_fault": 0.2, "k_in_the_plane": [0.0, 0.0]}, "first_empty_level": {"shift_eV": -0.131, "share_near_a_fault": 0.87, "k_in_the_plane": [0.0, 0.0]}}, "agreement_on_the_narrowing": "The methods agree on the sign. They span 0.019, or 16% of their mean size."}, "rise_in_an_electron's_potential_energy_across_the_fault_towards_the_cation_face_eV": {"r2SCAN": 0.013, "HSE06": 0.016, "PBEsol": 0.016, "LDA": 0.015}, "at_the_fault_r2SCAN": {"energy_for_each_cell_of_the_plane_meV": 43.5, "area_of_that_cell_ang2": 17.19, "on_the_coarser_mesh_mJ_per_m2": 41.0, "expansion_along_the_normal_ang": 0.045, "layers_by_cubic_or_hexagonal_stacking": "cccccchhcccccc", "nearest_inequivalent_atoms": [{"element": "Sb", "height_ang": -3.99, "stacking": "cubic", "neighbours_ang": "1 Al at 2.678, 3 Al at 2.713", "bader_charge_e": -1.8}, {"element": "Al", "height_ang": -3.12, "stacking": "hexagonal", "neighbours_ang": "1 Sb at 2.691, 3 Sb at 2.713", "bader_charge_e": 1.79}, {"element": "Sb", "height_ang": -0.43, "stacking": "hexagonal", "neighbours_ang": "1 Al at 2.691, 3 Al at 2.714", "bader_charge_e": -1.79}, {"element": "Al", "height_ang": 0.43, "stacking": "hexagonal", "neighbours_ang": "1 Sb at 2.691, 3 Sb at 2.714", "bader_charge_e": 1.79}, {"element": "Sb", "height_ang": 3.12, "stacking": "hexagonal", "neighbours_ang": "1 Al at 2.691, 3 Al at 2.712", "bader_charge_e": -1.79}, {"element": "Al", "height_ang": 3.98, "stacking": "cubic", "neighbours_ang": "1 Sb at 2.678, 3 Sb at 2.712", "bader_charge_e": 1.8}]}, "perfect_crystal_r2SCAN": {"space_group": "F-43m (216)", "unstrained_cell_to_which_the_indices_refer": {"a_ang": 6.178, "b_ang": 6.178, "c_ang": 6.178, "alpha": 90.0, "beta": 90.0, "gamma": 90.0}, "bulk_modulus_at_fixed_shape_and_sites_GPa": 56, "unstrained_gap_eV": 1.5, "stress_xx_yy_zz_GPa_tension_positive": [2.3, 2.3, 0.0], "atoms": [{"element": "Sb", "neighbours_ang": "1 Al at 2.678, 3 Al at 2.710", "bader_charge_e": -1.79}, {"element": "Al", "neighbours_ang": "1 Sb at 2.678, 3 Sb at 2.710", "bader_charge_e": 1.79}]}, "structure_r2SCAN": {"space_group": "P3m1 (156)", "cell_ang": [[4.456, 0.0, 0.0], [2.228, 3.859, 0.0], [0.0, 0.0, 49.489]], "atoms_ang": ["Al 0.000 0.000 -0.023", "Sb 0.000 0.000 2.655", "Al 4.456 2.573 3.508", "Sb 4.456 2.573 6.187", "Al 2.228 1.286 7.040", "Sb 2.228 1.286 9.718", "Al 0.000 0.000 10.571", "Sb 0.000 0.000 13.250", "Al 4.456 2.573 14.103", "Sb 4.456 2.573 16.781", "Al 2.228 1.286 17.634", "Sb 2.228 1.286 20.312", "Al 0.000 0.000 21.174", "Sb 0.000 0.000 23.865", "Al 2.228 1.286 24.730", "Sb 2.228 1.286 27.422", "Al 0.000 0.000 28.278", "Sb 0.000 0.000 30.956", "Al 4.456 2.573 31.809", "Sb 4.456 2.573 34.487", "Al 2.228 1.286 35.340", "Sb 2.228 1.286 38.019", "Al 0.000 0.000 38.872", "Sb 0.000 0.000 41.550", "Al 4.456 2.573 42.403", "Sb 4.456 2.573 45.082", "Al 2.228 1.286 45.935", "Sb 2.228 1.286 48.613"]}, "run_times": ["r²SCAN relaxation of the perfect crystal, in the DFT code (2 atoms): 8 s on 8 vCPUs (AMD EPYC).", "r²SCAN relaxation of a fault, with single points of it and of the perfect crystal, in the DFT code (28 atoms): 83 s on 16 vCPUs (AMD EPYC).", "HSE06 single points on r²SCAN's structures, in the DFT code (28 atoms): 217 s on 16 vCPUs (AMD EPYC 9R45).", "PBEsol search for the perfect crystal's volume, in the DFT code (2 atoms): 4 s on 8 vCPUs (AMD EPYC).", "PBEsol single points on r²SCAN's structures, in the DFT code (28 atoms): 94 s on 16 vCPUs (AMD EPYC 9755).", "LDA search for the perfect crystal's volume, in the DFT code (2 atoms): 4 s on 8 vCPUs (AMD EPYC).", "LDA single points on r²SCAN's structures, in the DFT code (28 atoms): 47 s on 16 vCPUs (AMD EPYC).", "TASK single points on r²SCAN's structures, in the DFT code (28 atoms): 325 s on 16 vCPUs (Intel Xeon 6975P-C)."]}